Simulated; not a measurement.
{"series": "Capture at the (+1/0) level of v_O in wurtzite ZnO, alone and with a neighbouring defect", "what_changes": "the neighbour", "about": "These values are gathered from the members' own records, and the series may have further members that aren't given here. A pair of members is compared in the methods that have both. The methods disagree on it if two put it in opposite orders, each by more than any stated margin, and it's otherwise too close to tell if one is within that margin. Signs are counted likewise. A percentage is null where the mean size is within the margin. Agreement between methods doesn't show that they're right.", "quantities": [{"quantity": "the level above the valence band, in eV", "methods_and_checks": ["DFT, in supercells of 120 to 224 sites, with the screened hybrid HSE06, r²SCAN with 1/ε∞ of exact exchange (DD-r²SCAN), the middle-range hybrid HISS and plain r²SCAN. Each has its own band edges and its own curves, along the line between the two charges' minima. A small v is a vacancy. HSE06's levels passed their lab check, missing 55 measured ones, mostly in Si, Ge and GaN, by 0.13 eV on average (10% of the gap), while HISS's and r²SCAN's failed it. HSE06's differences within a host missed by 0.14 eV, nearly their own mean size, its only three in oxides were about 0.4 eV too shallow, and no gate oxide or silicon nitride was checked."], "members": [{"member": "v_O", "note": "+1 is never the stable charge.", "HSE06": 1.38, "DD-r²SCAN": 1.93, "HISS": 2.05, "r²SCAN": 0.41}, {"member": "v_O–v_O", "note": "+1 is never the stable charge. Its own record has further notes.", "HSE06": 1.56, "DD-r²SCAN": 2.12, "HISS": 2.23, "r²SCAN": 0.59}, {"member": "v_O–v_Zn", "note": "It's outside the gap in r²SCAN.", "HSE06": 0.45, "DD-r²SCAN": 0.96, "HISS": 0.96, "r²SCAN": -0.01}, {"member": "Li_Zn–v_O", "note": "0 is never the stable charge. It's outside the gap in r²SCAN.", "HSE06": 2.47, "DD-r²SCAN": 2.95, "HISS": 3.13, "r²SCAN": 1.49}, {"member": "N_O–v_O", "note": "0 is never the stable charge. Its own record has further notes. It's outside the gap in r²SCAN.", "HSE06": 2.38, "DD-r²SCAN": 2.88, "HISS": 3.04, "r²SCAN": 1.4}, {"member": "Na_Zn–v_O", "note": "0 is never the stable charge. It's outside the gap in r²SCAN.", "HSE06": 2.37, "DD-r²SCAN": 2.85, "HISS": 3.01, "r²SCAN": 1.42}, {"member": "Mg_Zn–v_O", "note": "+1 is never the stable charge. Its own record has further notes.", "HSE06": 1.49, "HISS": 2.16}, {"member": "S_O–v_O", "note": "+1 is never the stable charge.", "HSE06": 1.4, "DD-r²SCAN": 1.94, "HISS": 2.05, "r²SCAN": 0.46}, {"member": "Cu_Zn–v_O", "note": "0 is never the stable charge. Its own record has further notes.", "HSE06": 2.09, "DD-r²SCAN": 2.54, "HISS": 2.95}, {"member": "Ag_Zn–v_O", "note": "0 is never the stable charge.", "HSE06": 1.68, "DD-r²SCAN": 2.19, "HISS": 2.39, "r²SCAN": 0.65}]}, {"quantity": "the mean of the two charges' relaxation energies, in eV"}, {"quantity": "the classical barrier to capturing an electron, in eV, where the level is in the gap and the curves give one under 2.5"}, {"quantity": "the classical barrier to capturing a hole, in eV, where the level is in the gap and the curves give one under 2.5", "methods_and_checks": ["DFT, in supercells of 120 to 224 sites, with the screened hybrid HSE06, r²SCAN with 1/ε∞ of exact exchange (DD-r²SCAN), the middle-range hybrid HISS and plain r²SCAN. Each has its own band edges and its own curves, along the line between the two charges' minima. A small v is a vacancy. These missed their lab check: half of 16 in HSE06 were 0.12 to 2.3 eV where the measured activation energy is under 0.09, so a high one doesn't show that the real capture is slow."], "members": [{"member": "v_O", "note": "+1 is never the stable charge. r²SCAN's rests on an extended curve.", "HSE06": 0.03, "DD-r²SCAN": 0.17, "HISS": 0.14, "r²SCAN": 0.07}, {"member": "v_O–v_O", "note": "+1 is never the stable charge. Its own record has further notes. In HSE06 the carrier moves to other atoms on the way to the valence band, and the curves follow it.", "r²SCAN": 0.02}, {"member": "v_O–v_Zn", "note": "DD-r²SCAN's rests on an extended curve.", "HSE06": 0.01, "DD-r²SCAN": 0.01, "HISS": 0.0}, {"member": "Li_Zn–v_O", "note": "0 is never the stable charge."}, {"member": "N_O–v_O", "note": "0 is never the stable charge. Its own record has further notes."}, {"member": "Na_Zn–v_O", "note": "0 is never the stable charge."}, {"member": "Mg_Zn–v_O", "note": "+1 is never the stable charge. Its own record has further notes. HSE06's and r²SCAN's rest on an extended curve.", "HSE06": 0.05, "r²SCAN": 0.04}, {"member": "S_O–v_O", "note": "+1 is never the stable charge.", "HSE06": 0.06, "r²SCAN": 0.04}, {"member": "Cu_Zn–v_O", "note": "0 is never the stable charge. Its own record has further notes.", "HSE06": 0.01, "DD-r²SCAN": 0.0, "HISS": 0.0}, {"member": "Ag_Zn–v_O", "note": "0 is never the stable charge.", "r²SCAN": 0.0}]}]}